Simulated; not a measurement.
{"formula": "C10H10F2O4S2", "space_group": "P-1", "property": "spin–orbit splittings at the band edges", "method": {"name": "r²SCAN with spin–orbit coupling", "program": "dft", "known_error": "In our tests on 11 semiconductors with no atom heavier than tellurium, r²SCAN's split-off energies were typically 5% under the measured ones (in Carrier and Wei, arXiv:cond-mat/0403409), while its gaps are usually too narrow, and its spin splittings have had only one test against measurement (Sakano et al., arXiv:1205.3005)."}, "notes": ["The bands, and so the gap, were made self-consistent with spin–orbit coupling, with no atom moved.", "The crystal has an inversion, which with time reversal keeps every level twofold, so no band's spins are split.", "Coordinates of k are in the reciprocal axes of the conventional cell.", "The remaining notes are on the crystal's structure and ground state.", "In a crystal of molecules, the gap in r²SCAN+rVV10 was typically 35 to 45% narrower than by G₀W₀ in our tests."], "structure": {"cell": {"a": 5.111, "b": 7.211, "c": 15.193, "alpha": 87.77, "beta": 85.11, "gamma": 79.41}, "sites": [["C", "2i", 0.0332, 0.0616, 0.3078], ["C", "2i", 0.0836, 0.1937, 0.4502], ["C", "2i", 0.1596, 0.6851, 0.5553], ["C", "2i", 0.1467, 0.9184, 0.2399], ["C", "2i", 0.1738, 0.0712, 0.3821], ["C", "2i", 0.2119, 0.816, 0.6927], ["C", "2i", 0.2406, 0.6044, 0.0958], ["C", "2i", 0.2477, 0.5401, 0.1924], ["C", "2i", 0.3094, 0.6884, 0.6271], ["C", "2i", 0.3457, 0.7877, 0.075], ["H", "2i", 0.0394, 0.617, 0.0741], ["H", "2i", 0.2006, 0.1921, 0.5065], ["H", "2i", 0.2319, 0.5877, 0.5026], ["H", "2i", 0.1831, 0.4043, 0.2032], ["H", "2i", 0.3628, 0.8807, 0.2449], ["H", "2i", 0.3543, 0.8235, 0.0044], ["H", "2i", 0.3668, 0.4914, 0.0578], ["H", "2i", 0.4465, 0.5297, 0.2154], ["H", "2i", 0.4998, 0.5953, 0.6324], ["H", "2i", 0.4594, 0.2123, 0.9006], ["O", "2i", 0.0918, 0.6446, 0.3551], ["O", "2i", 0.1408, 0.0233, 0.9039], ["O", "2i", 0.2405, 0.2895, 0.7573], ["O", "2i", 0.2249, 0.156, 0.1079], ["S", "2i", 0.0318, 0.6953, 0.2654], ["S", "2i", 0.1214, 0.9834, 0.1227], ["F", "2i", 0.3616, 0.8237, 0.7607], ["F", "2i", 0.4074, 0.9519, 0.3875]], "relaxed_in": "r²SCAN+rVV10", "starting_structure": "a measured one from the Crystallography Open Database"}, "values": {"r²SCAN_gap_without_the_coupling_eV": 4.19, "r²SCAN_gap_with_the_coupling_eV": 4.19, "valence_top_at": "near k = (0.42, −0.17, 0.33)", "conduction_bottom_at": "zone-boundary point k = (0.5, 0, 0)", "valence_spin_splitting_meV": 0, "valence_spin_splitting_coefficient_α_eV_Å": 0, "conduction_spin_splitting_meV": 0, "conduction_spin_splitting_coefficient_α_eV_Å": 0}, "ground_state": {"method": "r²SCAN+rVV10", "program": "dft", "energy_above_hull_meV_per_atom": 285, "magnetic_order": "none"}, "notes_on_the_results": {"notes": ["Without the coupling, neither edge is a threefold level that lies clear of the other bands, so no split-off energy is given.", "The remaining notes are on the crystal's structure and ground state.", "Its volume ends 6% smaller than in the measured structure from which it began. The calculation leaves out thermal and zero-point expansion."]}, "run_times": {"this_property": ["r²SCAN single point, 2 runs (56 atoms): 11 s (24 k-points) and 51 s (80 k-points) on 16 vCPUs (Intel Xeon).", "r²SCAN single point with band energies, 3 runs (56 atoms, 24 k-points): from 12 s (bands at 15 k-points) to 25 s (bands at 76 k-points) on 16 vCPUs (Intel Xeon), summing to 58 s.", "r²SCAN+SOC single point with band energies (56 atoms, 24 k-points, with a search for the band edges over many further k-points): 32 s on 16 vCPUs (Intel Xeon).", "Together these used 41 vCPU-minutes."]}}